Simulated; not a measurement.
{"defect": "a vacancy of Si", "passivant": "4 H", "place": "1.8 Å into the amorphous SiO₂ from interface 1, amorphous InGaZnO₄ under amorphous SiO₂", "stack": "amorphous SiO₂ on amorphous InGaZnO₄", "series": ["H at one Si vacancy (at Si149, a vacancy of Si) in a stack of amorphous SiO₂ on amorphous InGaZnO₄, by the number of passivating atoms"], "model": "The clean cell has 245 atoms and is 11.0 × 11.0 Å in the plane. It repeats 14 Å of amorphous InGaZnO₄ and 12 Å of amorphous SiO₂, with no vacuum. The periodic stack has 14 Å of amorphous InGaZnO₄ and 12 Å of amorphous SiO₂, with two abrupt interfaces and no hydrogen. Both glasses were melted and quenched together, with walls to keep their cations from mixing, on the learned potential NEP89, and then annealed on the learned potential PET-MAD, while a restraint kept the layers from polarising along the normal. This one was chosen from 8 that r²SCAN relaxed, by their energies, gaps, built-in fields and odd coordinations. r²SCAN aged it by keeping whichever of 644 local disturbances lowered it, and relaxed its atoms and its period at a fixed area. The disorder of so small a cell leaves a built-in field of about 0.6 V/nm in the amorphous SiO₂, in r²SCAN. It is one model of many possible local structures.", "method": "Plane-wave PAW DFT in our DFT code, with waves that fade out about a cutoff of 510 eV and end at 561, the one k-point (¼, ¼, ¼) and 0.01 eV of Gaussian smearing. The meta-GGA r²SCAN and the screened hybrid HSE06 each relaxed all the atoms, at a fixed lattice. The learned potential PET-MAD, which knows no charge, relaxed 108 starts of the bare defect and 142 with the passivant, and proposed their forms. Rough neutral single points, and then the relaxed states' orbitals, suggested which charges could be stable with the Fermi level between about -0.5 and 4.2 eV on HSE06's scale below. No charge past ±4 was tried, nor past ±2 in a cell that differs from the clean one only by an O atom or an added H. This case is an exception, as its search went on to +6. r²SCAN relaxed the likeliest forms, and any that were built by rule, with the charge +4, +3, +2, +1, 0, −1, −2, −3 or −4 when bare and +6, +5, +4, +3, +2, +1 or 0 with the passivant. In each charge that the bare defect or the passivated one held, it also relaxed any new form among the lowest two that another learned potential found from those forms and 32 or more distortions. For the bare and the passivated defect that search had two rounds, whose starts and forms are counted together, repeats included. The second had more and other distortions, and handed up to twice as many forms to r²SCAN. In the end, in the model of the images, one Gaussian and its dipole were replaced, unless that gave a lower energy, by three Gaussian charges of either sign, at the defect's centre and 4 Å above and below it, which add up to its own and are fitted to the far atoms' potential. The forms were then ranked again. HSE06 relaxed the lowest of them, and further starts. Each charge's lowest state was then solved again with a free spin and a search for lower electronic states. A charge counts only if it stays at the defect, and its periodic images are removed by this study's own solution of Komsa and Pasquarello's model for layered dielectrics. The single points are only of the charges that HSE06 holds. So small a cell can't show a shallow level. A layer's band edges are calculated apart, in the same functional on a k-mesh, and lined up by the potential at its inner atoms. They are the bulk material's, and lack a thin layer's confinement, though a monolayer's are those of the lone sheet. A crystal's have r²SCAN's shift from spin–orbit coupling, which nothing else has, and a glass's lie in the tails of its bands. No energy has vibrations or temperature.", "known_errors": "Against 10 measured activation energies of H₂'s reaction with dangling bonds and of the H's loss, with zero-point terms, HSE06 was 0.35 eV off on average (16% of their size). That missed our marks, but beat predicting no change between like cases. The others' mean misses were: HISS 0.36 eV (17%), r²SCAN 0.39 eV (18%). At the Si and Ge of a channel, its barriers counted from H₂ in the gas were on average 0.33 eV too low (21%), and its energies to free an H atom 0.48 eV too high (18%). Some of the measured barriers count from H₂ dissolved in the oxide, which could move that first error by 0.1 eV (6%) either way. Those are all in Si, SiGe, SiC or SiO₂, and no other material's, passivant's or step's energy was checked. r²SCAN's anharmonic X–H stretches were on average 2.6% from 12 measured ones, some of them on free surfaces. That failed our check, as it did no better between like cases than predicting no change. Against 10 measured levels of dangling bonds at Si and SiC under SiO₂, HSE06 was 0.58 eV off on average (28% of the gap). That failed our check, as it did no better between like cases than predicting no change. On Si its +1/0 levels were on average 0.31 eV too low (28%), and its 0/−1 levels 0.13 eV too high (12%). On SiC those of a C adatom over a second-layer C, which may not be the measured centre, were 2.01 eV too high (62%). Against 46 measured levels of main-group defects in bulk crystals, placed in the middle of such stacks' channels, HSE06 gave a value for 43, and was 0.13 eV off on average (7% of the gap). That missed our marks, but beat predicting no change between like cases. Against 24 measured levels of transition metals placed likewise, HSE06 was 0.18 eV off on average (13% of the gap). That passed our check. Against 9 measured levels in insulators, which are less surely assigned, HSE06 gave a value for 7, and was 0.54 eV off on average (8% of the insulator's calculated gap), mostly too low. That missed our marks, but beat predicting no change between like cases. Against 36 measured valence offsets at insulators, HSE06 was 0.73 eV off on average (36% of their size), mostly too low. That missed our marks, but beat predicting no change between like cases. HSE06's isotropic hyperfine couplings were a median of 22% from 9 measured ones. That missed our marks, but beat predicting no change between like cases. This stack's HSE06 barrier for holes from amorphous InGaZnO₄ into amorphous SiO₂, as a mean over its interfaces, is 0.81 eV (51%) under one laboratory's measurement. A 4×4 k-mesh moved r²SCAN's formation energies of seven defects by up to 0.03 eV (about 1%) in a stack on Si that is 12 Å wide, and a Si vacancy's by 0.18 eV (about 5%) in one of 11 Å. The search for forms had one round unless the method says two, and it can miss a lower one, above all in a glass. After one round, a harder search put some charge over 0.1 eV lower in r²SCAN in 18 of 70 random defects, by 0.55 eV on average (19% of those formation energies) and up to 1.3. After two, a third round did so in 8 of 50 others, by 0.47 eV on average (23% of those formation energies) and up to 1.0. A state with fewer than two unpaired electrons had our DFT code's light search for lower electronic states, and its standard one lowered none of 180 such states. In 139 defects, VASP's r²SCAN levels on the same structures differed by 0.02 eV on average (0.8% of the first layer's HSE06 gap). In 73 cases drawn at random, a wider search from another seed found a passivated form over 0.1 eV lower in r²SCAN for 21, by up to 3.44 eV (74% of its binding energy). In 69 cases, VASP's r²SCAN binding energy on the same structures differed by 0.03 eV on average (0.5%).", "notes": ["The lone interstitial: In HSE06's charge +1 it brings the new bond O93–H246.", "Bare: In HSE06's charge −3 a neighbouring Zn has moved into the vacant site and left its own, which makes another defect. So a level between such a charge and another joins two different defects.", "Bare: In HSE06 these atoms have left their sites in the clean stack, by up to 5.2 Å: in charge +2, O107, O194 and O200; in charge +1 and −2, O107 and O194; in charge 0, O107; in charge −4, Zn56, O107 and O194. The energies and levels of such a charge include that rearrangement.", "Bare: In charge −2 the atoms ended in different forms in HSE06 and r²SCAN, so part of their difference is one of structure.", "Bare: In HSE06's charge −2, −3 and −4 the stack has rebonded well beyond the defect, and an atom over 5 Å away has moved by over 1 Å. Its energy and levels include that rearrangement.", "Bare: In HSE06 the far atoms' potential fits the model of charge −3 and −4 poorly, so its correction is less sure.", "Bare: The defect may have further levels in its own layer's wider gap, since a charge whose orbital lies in the bands of amorphous InGaZnO₄ can't be kept on it here.", "Bare: At a level outside the gap of amorphous InGaZnO₄, one of the two charges would in time give its carrier to those bands. It stays at the defect here, since this thin cell's gap is wider or its own atoms hold it.", "With the passivant: In HSE06 these atoms have left their sites in the clean stack, by up to 3.1 Å: in charge +2, O107 and O194. The energies and levels of such a charge include that rearrangement.", "With the passivant: The defect may have further levels in its own layer's wider gap, since a charge whose orbital lies in the bands of amorphous InGaZnO₄ can't be kept on it here."], "conventions": "Edges, levels and orbitals count from each functional's own valence edge of amorphous InGaZnO₄, where that layer comes nearest to the bare defect, though a lone interstitial inside that layer counts from the edge at its own place. A built-in field makes that edge vary with depth, which moves any energy that changes the charge. A binding energy is what it takes to remove the passivant, and a reaction energy is negative where passivation gives energy off. An energy at an edge or at mid-gap has the Fermi level there in amorphous InGaZnO₄, and each defect in its lowest held charge. Atoms keep their numbers in the clean stack, added ones follow those, and z runs across the layers. Each near atom is at its periodic image nearest the defect, so a bond may cross the cell's edge. An IAO charge is an atom's charge in our DFT code's intrinsic atomic orbitals.", "band_edges_eV": {"HSE06": {"amorphous InGaZnO₄": {"valence": 0.0, "conduction": 2.62}, "amorphous SiO₂": {"valence": -0.5, "conduction": 6.97}}, "HISS": {"amorphous InGaZnO₄": {"valence": 0.0, "conduction": 3.55}, "amorphous SiO₂": {"valence": -0.63, "conduction": 7.91}}, "TASK": {"amorphous InGaZnO₄": {"valence": 0.0, "conduction": 2.47}, "amorphous SiO₂": {"valence": -0.7, "conduction": 7.8}}, "r²SCAN": {"amorphous InGaZnO₄": {"valence": 0.0, "conduction": 1.51}, "amorphous SiO₂": {"valence": -0.52, "conduction": 5.84}}}, "binding_energy_eV": {"against 4 free H atoms": {"with both in charge +2": {"HSE06": 16.42, "HISS": 16.85, "r²SCAN": 16.73}, "with both in charge +1": {"HSE06": 16.82, "HISS": 17.48, "r²SCAN": 17.14}, "with both in charge 0": {"HSE06": 17.6, "HISS": 18.1, "r²SCAN": 17.77}, "at the valence edge": {"HSE06": 16.42, "HISS": 16.85, "r²SCAN": 17.14}, "at mid-gap": {"HSE06": 17.27, "HISS": 17.98, "r²SCAN": 17.77}, "at the conduction edge": {"HSE06": 16.47, "HISS": 15.32, "r²SCAN": 17.16}}, "against 4 separate atoms of interstitial H, as found at one place 4.1 Å into the amorphous SiO₂": {"at the valence edge, where HSE06 gives that the charge +1": {"HSE06": -2.05, "r²SCAN": 2.31}, "at mid-gap, where HSE06 gives that the charge +1": {"HSE06": 4.05, "r²SCAN": 5.96}, "at the conduction edge, where HSE06 gives that the charge +1": {"HSE06": 8.5, "r²SCAN": 8.37}}}, "reaction_energy_at_mid-gap_eV": {"exchanging atoms with H₂ molecules": {"HSE06": -8.21, "HISS": -8.94, "r²SCAN": -8.44}}, "effect on the gap of amorphous InGaZnO₄": {"bare, it has a deep level in the gap; with the passivant, it has a deep level in the gap": ["HSE06", "HISS", "r²SCAN"], "bare, it has a deep level in the gap; with the passivant, it is neutral across the gap": ["TASK"]}, "lowest_held_charges_as_the_Fermi_level_rises_through_that_gap": {"bare": {"HSE06": ["+2", "+1", "0", "−2"], "HISS": ["+2", "+1", "0", "−2", "−4"], "TASK": ["+2", "+1", "−2", "−4"], "r²SCAN": ["+1", "0", "−2"]}, "passivated": {"HSE06": ["+2", "+1", "0"], "HISS": ["+2", "+1", "0"], "TASK": ["0"], "r²SCAN": ["+1", "0"]}}, "charge_transition_levels_eV": {"bare": {"+2/+1": {"HSE06": 1.01, "HISS": 1.66, "TASK": 0.15, "r²SCAN": -0.09}, "+1/0": {"HSE06": 1.64, "HISS": 1.9, "TASK": 1.62, "r²SCAN": 0.73}, "0/−1, which are never the lowest together in HSE06": {"HSE06": 2.36, "HISS": 2.78, "TASK": 1.03, "r²SCAN": 1.38}, "0/−2": {"r²SCAN": 1.2}, "−1/−2, which are never the lowest together in HSE06": {"r²SCAN": 1.02}, "−2/−3, which are never the lowest together in HSE06": {"HSE06": 3.77, "HISS": 4.23, "TASK": 2.1, "r²SCAN": 2.76}, "−2/−4": {"HSE06": 2.75, "HISS": 3.28, "TASK": 1.52, "r²SCAN": 1.8}, "−3/−4, which are never the lowest together in HSE06": {"HSE06": 1.72, "HISS": 2.32, "TASK": 0.94, "r²SCAN": 0.85}}, "passivated": {"+2/+1": {"HSE06": 0.62, "HISS": 1.03, "TASK": -0.85, "r²SCAN": -0.5}, "+1/0": {"HSE06": 0.86, "HISS": 1.27, "TASK": -0.04, "r²SCAN": 0.1}}}, "agreement_of_the_functionals": {"spread_of_the_binding_energy_at_mid-gap": "0.71 eV, or 4% of HSE06's binding energy", "all_give_the_reaction_with_the_elements_one_sign": true}, "bare_at_mid-gap_in_HSE06": [{"charge": "+1", "net_spin_moment_mu_B": 1, "atoms": [{"atom": "O107", "bonds_angstrom": {"O194": 1.221, "O200": 1.527}, "bond_angles_degrees": [110.8], "iao_charge": 0.18, "iao_charge_in_the_clean_stack": -0.91}, {"atom": "O200", "bonds_angstrom": {"O107": 1.527, "Si144": 1.665}, "bond_angles_degrees": [108.3], "iao_charge": -0.55, "iao_charge_in_the_clean_stack": -0.92}, {"atom": "O194", "bonds_angstrom": {"O107": 1.221}, "iao_charge": -0.08, "iao_charge_in_the_clean_stack": -0.96}, {"atom": "O105", "bonds_angstrom": {"Si174": 1.654, "Zn56": 1.943, "In30": 2.238}, "bond_angles_degrees": [106.0, 110.6, 117.7], "iao_charge": -0.98, "iao_charge_in_the_clean_stack": -0.95}, {"atom": "Ga1", "bonds_angstrom": {"O67": 1.84, "O241": 1.852, "O65": 1.879, "O245": 1.882}, "bond_angles_degrees": [88.2, 89.5, 104.3, 108.1, 134.2, 141.0], "iao_charge": 1.14, "iao_charge_in_the_clean_stack": 1.12}, {"atom": "In30", "bonds_angstrom": {"O127": 2.054, "O123": 2.107, "O176": 2.165, "O105": 2.238}, "bond_angles_degrees": [80.6, 100.7, 105.9, 110.9, 118.8, 138.2], "iao_charge": 1.33, "iao_charge_in_the_clean_stack": 1.3}, {"atom": "O202", "bonds_angstrom": {"Si157": 1.623, "Zn49": 2.043, "In25": 2.117}, "bond_angles_degrees": [99.7, 112.6, 147.2], "iao_charge": -1.0, "iao_charge_in_the_clean_stack": -0.91}, {"atom": "In36", "bonds_angstrom": {"O243": 2.077, "O209": 2.079, "O63": 2.127, "O66": 2.197, "O85": 2.206}, "iao_charge": 1.26, "iao_charge_in_the_clean_stack": 1.23}], "distances_across_the_defect_angstrom": {"O107–O194": 1.22, "O107–O200": 1.53, "O200–O194": 2.27, "O200–O105": 2.89, "O194–O105": 3.28, "O107–O105": 3.34}, "new_bonds_angstrom": {"Ga9–O231": 2.18, "In30–O105": 2.24, "In37–O130": 2.21, "Zn49–O61": 2.07, "Zn49–O202": 2.04, "Zn54–O108": 2.29, "O107–O194": 1.22, "O107–O200": 1.53}, "broken_bonds_angstrom": {"Ga1–O194": 6.7, "In30–O107": 4.29, "In30–O202": 2.77, "In36–O130": 2.87, "Zn49–O100": 3.03, "Zn49–O178": 2.83, "Zn54–O61": 2.96, "Zn56–O194": 5.08}, "largest_move_of_a_host_atom_angstrom": {"within 5 Å": 4.5, "beyond": 0.89}, "hirshfeld_spins": {"O194": 0.61, "O107": 0.39}, "hyperfine_couplings_MHz": [{"atom": "O194", "isotope": "O-17", "isotropic": -49.4, "principal_values": [-267.1, 51.4, 67.4]}, {"atom": "O107", "isotope": "O-17", "isotropic": -24.3, "principal_values": [-173.2, 42.0, 58.2]}, {"atom": "O200", "isotope": "O-17", "isotropic": 4.6, "principal_values": [-12.2, 2.8, 23.3]}, {"atom": "Si144", "isotope": "Si-29", "isotropic": -6.8, "principal_values": [-8.5, -6.1, -5.9]}], "localised_orbitals": [{"eV": -0.66, "spin": "up", "filling": 1.0, "share_on_the_near_atoms": 0.76, "largest_shares": {"O194": 0.29, "O107": 0.27, "O200": 0.14}}, {"eV": 3.82, "spin": "down", "filling": 0.0, "share_on_the_near_atoms": 0.75, "largest_shares": {"O194": 0.41, "O107": 0.26}}, {"eV": 5.33, "spin": "up", "filling": 0.0, "share_on_the_near_atoms": 0.83, "largest_shares": {"O200": 0.33, "O107": 0.32, "O194": 0.1}}, {"eV": 5.53, "spin": "down", "filling": 0.0, "share_on_the_near_atoms": 0.43, "largest_shares": {"O107": 0.16, "O200": 0.15, "O194": 0.06}}], "included_correction_for_periodic_images_eV": 0.16}], "passivated_in_HSE06": [{"charge": "+2", "net_spin_moment_mu_B": 0, "atoms": [{"atom": "H246", "bonds_angstrom": {"O105": 0.966}, "iao_charge": 0.43}, {"atom": "H247", "bonds_angstrom": {"O127": 0.971}, "iao_charge": 0.41}, {"atom": "H248", "bonds_angstrom": {"O176": 1.033}, "iao_charge": 0.38}, {"atom": "H249", "bonds_angstrom": {"O194": 0.976}, "iao_charge": 0.38}, {"atom": "O107", "bonds_angstrom": {"O200": 1.453, "Ga1": 2.088, "Zn56": 2.189}, "bond_angles_degrees": [93.5, 114.8, 136.0], "iao_charge": -0.53, "iao_charge_in_the_clean_stack": -0.91}, {"atom": "O200", "bonds_angstrom": {"O107": 1.453, "Si144": 1.695}, "bond_angles_degrees": [126.2], "iao_charge": -0.5, "iao_charge_in_the_clean_stack": -0.92}, {"atom": "O194", "bonds_angstrom": {"H249": 0.976, "In30": 1.996}, "bond_angles_degrees": [121.5], "iao_charge": -0.8, "iao_charge_in_the_clean_stack": -0.96}, {"atom": "O105", "bonds_angstrom": {"H246": 0.966, "Si174": 1.645, "Zn56": 2.074}, "bond_angles_degrees": [111.9, 113.9, 126.3], "iao_charge": -0.87, "iao_charge_in_the_clean_stack": -0.95}], "distances_across_the_defect_angstrom": {"O107–O200": 1.45, "O200–O194": 2.56, "O200–O105": 2.73, "O107–O194": 2.79, "O107–O105": 2.82, "O194–O105": 2.95}, "new_bonds_angstrom": {"Ga1–O107": 2.09, "Ga9–O231": 2.1, "In30–O184": 2.11, "In30–O194": 2.0, "Zn49–O61": 2.24, "Zn53–O123": 2.09, "Zn54–O108": 2.19, "Zn56–O107": 2.19, "O105–H246": 0.97, "O107–O200": 1.45, "O127–H247": 0.97, "O176–H248": 1.03, "O194–H249": 0.98}, "broken_bonds_angstrom": {"Ga1–O194": 3.7, "In25–O184": 3.05, "In30–O107": 4.69, "In30–O176": 3.55, "Zn54–O61": 3.11, "Zn56–O194": 2.84}, "largest_move_of_a_host_atom_angstrom": {"within 5 Å": 3.04, "beyond": 0.62}, "localised_orbitals": [{"eV": -0.76, "spin": "both", "filling": 1.0, "share_on_the_near_atoms": 0.7, "largest_shares": {"O107": 0.41, "O200": 0.23}}], "included_correction_for_periodic_images_eV": 0.52}, {"charge": "+1", "net_spin_moment_mu_B": 1, "atoms": [{"atom": "H246", "bonds_angstrom": {"O107": 0.962}, "iao_charge": 0.41}, {"atom": "H247", "bonds_angstrom": {"O200": 0.984}, "iao_charge": 0.38}, {"atom": "H248", "bonds_angstrom": {"O194": 0.977}, "iao_charge": 0.39}, {"atom": "H249", "bonds_angstrom": {"O105": 1.008}, "iao_charge": 0.38}, {"atom": "O107", "bonds_angstrom": {"H246": 0.962, "In30": 2.03}, "bond_angles_degrees": [108.9], "iao_charge": -0.78, "iao_charge_in_the_clean_stack": -0.91}, {"atom": "O200", "bonds_angstrom": {"H247": 0.984, "Si144": 1.62}, "bond_angles_degrees": [112.9], "iao_charge": -0.85, "iao_charge_in_the_clean_stack": -0.92}, {"atom": "O194", "bonds_angstrom": {"H248": 0.977, "Ga1": 1.843, "Zn56": 2.005}, "bond_angles_degrees": [104.3, 119.1, 126.1], "iao_charge": -0.89, "iao_charge_in_the_clean_stack": -0.96}, {"atom": "O105", "bonds_angstrom": {"H249": 1.008, "Si174": 1.639, "Zn56": 2.022}, "bond_angles_degrees": [107.4, 111.7, 125.3], "iao_charge": -0.9, "iao_charge_in_the_clean_stack": -0.95}], "distances_across_the_defect_angstrom": {"O107–O105": 2.54, "O107–O200": 2.56, "O200–O194": 2.68, "O194–O105": 2.72, "O200–O105": 3.04, "O107–O194": 3.16}, "new_bonds_angstrom": {"In28–O212": 2.22, "In37–O130": 2.16, "Zn52–O188": 2.1, "O105–H249": 1.01, "O107–H246": 0.96, "O194–H248": 0.98, "O200–H247": 0.98}, "broken_bonds_angstrom": {"In28–O223": 3.09, "In37–O188": 2.81, "Zn56–O130": 2.37}, "largest_move_of_a_host_atom_angstrom": {"within 5 Å": 0.69, "beyond": 0.74}, "hirshfeld_spins": {"O127": 0.59, "O202": 0.34}, "hyperfine_couplings_MHz": [{"atom": "O127", "isotope": "O-17", "isotropic": -21.0, "principal_values": [-229.0, 82.7, 83.4]}, {"atom": "O202", "isotope": "O-17", "isotropic": -18.7, "principal_values": [-145.8, 44.8, 45.1]}, {"atom": "Si157", "isotope": "Si-29", "isotropic": 52.9, "principal_values": [50.5, 53.3, 55.0]}, {"atom": "O190", "isotope": "O-17", "isotropic": -5.3, "principal_values": [-9.6, -3.2, -3.2]}], "localised_orbitals": [{"eV": 1.78, "spin": "down", "filling": 0.0, "share_on_the_near_atoms": 0.6, "largest_shares": {"O127": 0.55, "O202": 0.32}}], "included_correction_for_periodic_images_eV": 0.1}, {"charge": "0", "net_spin_moment_mu_B": 0, "atoms": [{"atom": "H246", "bonds_angstrom": {"O107": 0.961}, "iao_charge": 0.4}, {"atom": "H247", "bonds_angstrom": {"O200": 0.993}, "iao_charge": 0.38}, {"atom": "H248", "bonds_angstrom": {"O194": 0.976}, "iao_charge": 0.38}, {"atom": "H249", "bonds_angstrom": {"O105": 1.019}, "iao_charge": 0.38}, {"atom": "O107", "bonds_angstrom": {"H246": 0.961, "In30": 2.066}, "bond_angles_degrees": [106.6], "iao_charge": -0.78, "iao_charge_in_the_clean_stack": -0.91}, {"atom": "O200", "bonds_angstrom": {"H247": 0.993, "Si144": 1.615}, "bond_angles_degrees": [114.5], "iao_charge": -0.86, "iao_charge_in_the_clean_stack": -0.92}, {"atom": "O194", "bonds_angstrom": {"H248": 0.976, "Ga1": 1.846, "Zn56": 2.019}, "bond_angles_degrees": [104.7, 118.2, 121.7], "iao_charge": -0.89, "iao_charge_in_the_clean_stack": -0.96}, {"atom": "O105", "bonds_angstrom": {"H249": 1.019, "Si174": 1.629, "Zn56": 2.055}, "bond_angles_degrees": [106.9, 110.5, 121.2], "iao_charge": -0.91, "iao_charge_in_the_clean_stack": -0.95}], "distances_across_the_defect_angstrom": {"O107–O105": 2.51, "O107–O200": 2.53, "O200–O194": 2.66, "O194–O105": 2.71, "O200–O105": 3.01, "O107–O194": 3.07}, "new_bonds_angstrom": {"O105–H249": 1.02, "O107–H246": 0.96, "O194–H248": 0.98, "O200–H247": 0.99}, "largest_move_of_a_host_atom_angstrom": {"within 5 Å": 0.4, "beyond": 0.1}, "included_correction_for_periodic_images_eV": 0.0, "near_atoms_angstrom": {"H247": [-0.48, 0.09, 0.76], "H249": [0.91, -0.25, -0.44], "O107": [-0.27, -1.14, -0.18], "O200": [-0.52, 0.99, 1.16], "H248": [-0.52, 1.55, -0.45], "O105": [1.77, 0.25, -0.64], "H246": [0.05, -1.88, 0.34], "O194": [-0.4, 1.67, -1.41], "In30": [-0.96, -1.93, -1.96], "Si144": [-1.85, 1.28, 2.04], "Zn56": [1.47, 1.62, -2.15], "Si174": [2.96, -0.85, -0.72], "O244": [2.29, -2.27, -0.31], "O101": [-2.71, -0.07, 2.21], "O123": [0.69, -1.58, -3.25], "O190": [-2.5, -2.43, 1.29], "Si162": [-3.43, -1.13, 1.22], "O137": [-2.83, 2.27, 1.24], "Ga1": [-1.23, 3.05, -2.32], "O127": [-1.81, -3.62, -1.06], "O243": [3.52, -0.85, -2.22], "O241": [-2.92, 3.09, -1.34], "Si169": [-2.94, 3.52, 0.23], "O109": [-1.6, 4.39, 0.48], "O86": [-0.65, -4.41, 1.58]}}], "hydrogen's_vibrations_in_r²SCAN": {"charge": "0", "stretches_with_only_that_bond's_atoms_moving_per_cm": [{"bond": "O105–H249", "length_angstrom": 1.028, "with_H": {"harmonic": 2540, "anharmonic_fundamental": 1975}, "with_D": {"harmonic": 1849, "anharmonic_fundamental": 1549}}], "harmonic_modes_of_its_H_with_all_other_atoms_held_per_cm": [445, 645, 816, 951, 1025, 1088, 1230, 1351, 2465, 2967, 3297, 3670], "their_zero_point_energy_eV": {"H": 1.237, "D": 0.875}}, "higher_forms_with_the_passivant": {"charge +2": {"HSE06": [{"eV_higher": 0.16, "net_spin_moment_mu_B": 0, "new_bonds_angstrom": {"Ga1–O107": 2.13, "Ga9–O231": 2.1, "In30–O184": 2.11, "In30–O194": 1.99, "In30–O244": 2.5, "Zn49–O61": 2.23, "Zn53–O123": 2.08, "Zn54–O108": 2.19, "O105–H246": 0.97, "O107–O200": 1.45, "O127–H247": 0.97, "O176–H248": 1.05, "O194–H248": 1.35, "O194–H249": 0.99}, "broken_bonds_angstrom": {"Ga1–O194": 3.69, "In25–O184": 3.06, "In30–O107": 4.32, "In30–O176": 3.58, "Zn54–O61": 3.09, "Zn56–O194": 2.82}}], "r²SCAN": [{"eV_higher": 0.17, "net_spin_moment_mu_B": 0, "new_bonds_angstrom": {"Ga1–O107": 2.12, "Ga9–O231": 2.1, "In30–O184": 2.12, "In30–O194": 2.0, "In30–O244": 2.49, "Zn49–O61": 2.21, "Zn53–O123": 2.08, "Zn54–O108": 2.18, "O105–H246": 0.97, "O107–O200": 1.48, "O127–H247": 0.97, "O176–H248": 1.06, "O194–H248": 1.35, "O194–H249": 1.0}, "broken_bonds_angstrom": {"Ga1–O194": 3.67, "In25–O184": 3.03, "In30–O107": 4.33, "In30–O176": 3.56, "Zn54–O61": 3.07, "Zn56–O194": 2.8}}, {"eV_higher": 0.48, "net_spin_moment_mu_B": 0, "new_bonds_angstrom": {"Ga1–O107": 2.0, "Ga9–O231": 2.1, "In30–O184": 2.18, "In30–O194": 2.03, "In30–O244": 2.44, "Zn49–O61": 2.19, "Zn53–O123": 2.05, "Zn54–O108": 2.17, "O105–H246": 0.97, "O107–O200": 1.48, "O127–H247": 0.98, "O176–H248": 0.97, "O194–H249": 1.0}, "broken_bonds_angstrom": {"Ga1–O194": 3.53, "In25–O184": 2.87, "In30–O107": 4.16, "In30–O176": 3.25, "Zn54–O61": 3.1}}, {"eV_higher": 1.79, "net_spin_moment_mu_B": 0, "new_bonds_angstrom": {"Ga1–O107": 2.08, "In25–O245": 2.11, "In30–O105": 2.24, "In30–O194": 2.15, "Zn49–O202": 2.22, "O107–O200": 1.48, "O127–H246": 0.99, "O194–H248": 1.01, "O202–H247": 1.0, "O244–H249": 0.99}, "broken_bonds_angstrom": {"Ga1–O245": 4.02, "In25–O184": 2.62, "In25–O202": 2.92, "In30–O202": 3.16, "In37–O67": 3.88, "Zn54–O61": 2.57, "Zn56–O130": 3.38}}, {"eV_higher": 4.09, "net_spin_moment_mu_B": 0, "new_bonds_angstrom": {"Ga1–O107": 2.1, "Ga9–O231": 2.17, "In30–O105": 2.14, "In30–O194": 2.1, "Zn49–O61": 2.1, "Zn49–O202": 2.04, "Zn53–O123": 2.29, "Zn54–O108": 2.19, "O101–H249": 1.01, "O107–O200": 1.47, "O176–H246": 1.0, "O194–H247": 0.99, "O244–H248": 0.99}, "broken_bonds_angstrom": {"Ga1–O245": 3.61, "Ga11–O176": 2.69, "Ga20–O242": 2.88, "In30–O176": 2.8, "In30–O202": 3.47, "Zn49–O100": 3.18, "Zn49–O178": 2.87, "Zn50–O220": 3.02, "Zn52–O64": 2.36, "Zn54–O61": 3.29}}]}, "charge +1": {"r²SCAN": [{"eV_higher": 0.04, "net_spin_moment_mu_B": 1, "new_bonds_angstrom": {"In28–O212": 2.25, "Zn52–O188": 2.16, "O105–H249": 0.98, "O107–H246": 0.97, "O107–H247": 1.38, "O194–H248": 0.98, "O200–H247": 1.05}, "broken_bonds_angstrom": {"In28–O223": 2.95, "In37–O188": 2.62}}]}, "charge 0": {"HSE06": [{"eV_higher": 0.07, "net_spin_moment_mu_B": 0, "new_bonds_angstrom": {"In28–O212": 2.3, "O107–H246": 1.03, "O107–H249": 0.96, "O194–H248": 0.97, "O200–H247": 0.96}, "broken_bonds_angstrom": {"In28–O223": 2.93}}], "r²SCAN": [{"eV_higher": 0.09, "net_spin_moment_mu_B": 0, "new_bonds_angstrom": {"O105–H249": 0.98, "O107–H246": 0.96, "O107–H247": 1.31, "O194–H248": 0.98, "O200–H247": 1.09}}, {"eV_higher": 0.12, "net_spin_moment_mu_B": 0, "new_bonds_angstrom": {"O107–H246": 0.98, "O107–H249": 1.0, "O194–H248": 0.98, "O200–H247": 0.98}}, {"eV_higher": 0.2, "net_spin_moment_mu_B": 0, "new_bonds_angstrom": {"In28–O212": 2.26, "In37–O130": 2.19, "Zn52–O188": 2.13, "O105–H249": 1.08, "O107–H246": 0.97, "O107–H249": 1.35, "O194–H248": 0.97, "O200–H247": 0.98}, "broken_bonds_angstrom": {"In28–O223": 2.95, "In37–O188": 2.67, "Zn56–O130": 2.37}}, {"eV_higher": 0.45, "net_spin_moment_mu_B": 0, "new_bonds_angstrom": {"Ga1–O107": 2.09, "Ga9–O231": 2.11, "Ga11–O194": 1.89, "Ga14–O194": 1.98, "In25–O245": 2.19, "In30–O194": 2.21, "In39–O88": 2.32, "In40–O224": 2.42, "Zn49–O61": 2.12, "Zn49–O202": 2.1, "Zn53–O123": 2.2, "Zn56–O107": 1.98, "O105–H247": 0.97, "O107–H248": 0.99, "O127–H249": 0.98, "O200–H246": 0.96}, "broken_bonds_angstrom": {"Ga1–O245": 4.02, "Ga7–O68": 2.97, "Ga11–O176": 2.84, "In25–O202": 2.54, "In26–O79": 2.87, "In40–O88": 2.89, "Zn49–O178": 2.49, "Zn56–O105": 2.79, "Zn56–O194": 2.78, "Zn60–O62": 2.97}}, {"eV_higher": 0.51, "net_spin_moment_mu_B": 0, "new_bonds_angstrom": {"O105–H249": 0.97, "O107–H246": 0.97, "O194–H248": 0.97, "O200–H247": 1.03}}, {"eV_higher": 1.96, "net_spin_moment_mu_B": 0, "new_bonds_angstrom": {"Ga1–O107": 2.11, "Ga1–O176": 2.1, "Ga9–O231": 2.19, "Ga11–O194": 1.94, "Ga14–O194": 2.01, "In25–O245": 2.23, "In30–O194": 2.24, "In37–O130": 2.11, "In40–O224": 2.46, "Zn49–O61": 2.1, "Zn49–O202": 2.13, "Zn53–O123": 2.19, "Zn56–O107": 2.1, "Zn56–O200": 1.88, "O67–H249": 0.98, "O105–H246": 0.97, "O107–H247": 0.97, "O127–H248": 0.98}, "broken_bonds_angstrom": {"Ga1–O245": 4.28, "Ga11–O176": 2.61, "In26–O79": 2.73, "In37–O67": 3.6, "Zn49–O178": 2.48, "Zn56–O63": 2.84, "Zn56–O130": 4.51, "Zn56–O194": 3.83}}, {"eV_higher": 2.09, "net_spin_moment_mu_B": 0, "new_bonds_angstrom": {"Ga1–O107": 2.03, "Ga9–O231": 2.12, "Ga11–O194": 1.89, "Ga14–O194": 2.13, "In25–O245": 2.22, "In26–O234": 2.43, "In28–O212": 2.29, "In30–O194": 2.18, "In37–O130": 2.09, "Zn49–O61": 2.14, "Zn49–O202": 2.06, "Zn56–O107": 2.21, "Zn56–O200": 1.75, "O67–H248": 0.98, "O107–H246": 0.97, "O127–H247": 0.98, "O176–H249": 1.03}, "broken_bonds_angstrom": {"Ga1–O245": 4.15, "Ga11–O176": 2.93, "In25–O202": 2.78, "In26–O79": 2.84, "In28–O223": 2.84, "In37–O67": 2.59, "Zn49–O178": 2.67, "Zn56–O63": 4.38, "Zn56–O67": 4.13, "Zn56–O130": 5.39, "Zn56–O194": 4.41}}, {"eV_higher": 2.3, "net_spin_moment_mu_B": 0, "new_bonds_angstrom": {"Ga1–O107": 1.86, "Ga9–O231": 2.16, "Ga11–O194": 1.9, "Ga14–O194": 1.94, "In25–O245": 2.15, "In30–O194": 2.21, "In37–O130": 2.17, "In40–O224": 2.44, "Zn49–O61": 2.09, "Zn49–O202": 2.09, "Zn56–O107": 1.92, "Zn56–O200": 1.79, "O63–H247": 1.02, "O127–H246": 0.98, "O176–H248": 1.0, "O241–H249": 0.97}, "broken_bonds_angstrom": {"Ga1–O241": 2.85, "Ga1–O245": 4.22, "Ga11–O176": 2.77, "In25–O202": 2.85, "Zn49–O178": 2.49, "Zn56–O63": 3.87, "Zn56–O67": 3.94, "Zn56–O130": 5.07, "Zn56–O194": 4.22}}]}}, "charges_tried_and_not_held_with_the_passivant": {"HSE06": {"+3": "the charge or a change of bonds went elsewhere in the stack"}, "r²SCAN": {"+3": "a hole lay in the stack's own filled states, wholly or in part"}}, "run_times": ["r²SCAN relaxation in our DFT code, 25 runs (245 to 246 atoms): 91 to 342 s each on 16 vCPUs (AMD EPYC, Intel Xeon).", "search of the defect's forms with the learned potential PET-MAD, 6 runs (244 to 248 atoms): 310 to 1,234 s each on 16 vCPUs (AMD EPYC, Intel Xeon).", "r²SCAN single point with a search for lower states in our DFT code, 4 runs (245 to 246 atoms): 122 to 147 s each on 16 vCPUs (AMD EPYC).", "r²SCAN rough single points on the proposed forms in our DFT code, 23 runs (244 to 248 atoms): 27 to 177 s each on 16 vCPUs (AMD EPYC, AMD EPYC 9755, Intel Xeon, Intel Xeon 6975P-C).", "r²SCAN relaxation in our DFT code, 146 runs (244 to 248 atoms): 13 to 71 s each on one H100.", "relaxations with a learned potential, and not DFT, 23 runs (244 to 248 atoms): 5 to 25 s each on one shared H100.", "r²SCAN single point with a search for lower states in our DFT code, 10 runs (244 to 248 atoms): 12 to 23 s each on one H100.", "HSE06 relaxation in our DFT code (245 atoms): 22 s on one H200.", "HSE06 single point with a search for lower states in our DFT code, 4 runs (245 to 246 atoms): 34 to 39 s each on one H200.", "HSE06 relaxation in our DFT code, 19 runs (244 to 248 atoms): 18 to 94 s each on one H100.", "HSE06 single point with a search for lower states in our DFT code, 10 runs (244 to 248 atoms): 35 to 75 s each on one H100.", "HISS single point with a search for lower states in our DFT code, 10 runs (244 to 248 atoms): 50 to 93 s each on one H100.", "HISS single point with a search for lower states in our DFT code (245 atoms): 61 s on one H200.", "TASK single point with a search for lower states in our DFT code, 10 runs (244 to 248 atoms): 12 to 43 s each on one H100.", "TASK single point with a search for lower states in our DFT code (245 atoms): 119 s on 16 vCPUs (AMD EPYC).", "r²SCAN displacements of hydrogen in our DFT code (248 atoms): 1,559 s on 16 vCPUs (AMD EPYC 9755).", "HSE06 relaxation in our DFT code, 3 runs (246 atoms): 458 to 739 s each on 16 vCPUs (AMD EPYC, Intel Xeon)."]}